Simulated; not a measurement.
{"formula": "SnS", "space_group": "Cmc2_1", "property": "dielectric response", "method": {"name": "r²SCAN perturbation theory for the field, and r²SCAN+rVV10 finite displacements for the vibrations, at 0 K", "program": "dft", "known_error": "In our tests against measurements, in r²SCAN, electronic permittivities of main-group and closed-shell compounds were typically 4% too high (65 crystals), and static ones from 20 to 40 were 16% off (20, mostly measured at room temperature)."}, "notes": ["In our tests on crystals that have gaps under 1.5 eV and no Pb or Bi, the electronic permittivity was up to 40% off.", "The indices and the reflectance, at normal incidence, hold well below the gap and above the vibrations, and the polarisability is by Clausius and Mossotti's relation. A single permittivity is a mean over directions, and the single index and the reflectance follow from the mean electronic permittivity. The principal indices are listed lowest first, and the birefringence is their spread.", "Tensors have x along a and y in the plane of a and b, and a Born tensor is that of the atom at its site's listed position, with a row for each direction of the field.", "The listed frequencies are harmonic, at Γ and transverse, with each degenerate set given once. Stability away from Γ wasn't calculated.", "The static permittivity is for a cell that keeps its shape, so it leaves out any part from a piezoelectric strain.", "The values leave out spin–orbit coupling.", "The remaining notes are on the crystal's structure and ground state.", "A real form can lie above another if it is made at high pressure or temperature. DFT can also misrank two forms, as r²SCAN puts rutile above anatase, and hcp Co above bcc."], "caution": "Some of these results are doubtful; see the notes after them.", "structure": {"cell": {"a": 3.977, "b": 11.472, "c": 4.328}, "sites": [["Sn", "4a", 0, 0.1212, 0], ["S", "4a", 0, 0.3451, 0.103]], "relaxed_in": "r²SCAN+rVV10", "starting_structure": "a calculated one from the Alexandria database"}, "values": {"static_permittivity": 28.8, "electronic_permittivity": 12.0, "ionic_permittivity": 16.8, "refractive_index": 3.46, "principal_refractive_indices": [3.405, 3.407, 3.569], "birefringence": 0.164, "reflectance_below_the_gap": 0.304, "electronic_polarisability_Å3_per_formula_unit": 9.26, "static_permittivity_tensor": [[32.1, 0, 0], [0, 21.5, 0], [0, 0, 32.9]], "electronic_permittivity_tensor": [[11.6, 0, 0], [0, 11.6, 0], [0, 0, 12.7]], "born_charges_e": [{"site": "Sn", "mean": 3.46, "tensor": [[3.72, 0, 0], [0, 3.25, 0.07], [0, 0.89, 3.41]]}, {"site": "S", "mean": -3.46, "tensor": [[-3.72, 0, 0], [0, -3.25, -0.78], [0, -0.98, -3.41]]}], "infrared_active_frequencies_cm-1": [85, 86, 164, 186, 215, 236, 237], "permittivity_that_each_adds": [0.4, 2.92, 6.82, 3.18, 2.1, 0.62, 0.8], "other_optical_frequencies_cm-1": [60, 219], "highest_polar_longitudinal_frequency_cm-1": 296}, "measured": ["Measured on SnS (Pnma): electronic permittivity 19 (single crystal, along b, 300 K, oscillator fit to polarised far-infrared reflectivity).", "Measured on SnS (Pnma): electronic permittivity 14 (single crystal, along c, 300 K, oscillator fit to polarised far-infrared reflectivity).", "Measured on SnS (orthorhombic): refractive index 3.6 (single crystal, infrared, extrapolated to zero wavelength, excluding lattice and free-carrier parts, infrared reflection).", "Measured on SnS (orthorhombic, distorted NaCl, Pnma): static permittivity 32."], "ground_state": {"method": "r²SCAN+rVV10", "program": "dft", "energy_above_hull_meV_per_atom": 7, "magnetic_order": "none"}, "notes_on_the_results": {"notes": ["Light that passes straight through the layers has indices of 3.407 and 3.569, which differ by 0.162. The least direct gap is only 1.36 eV in r²SCAN+rVV10, whose gaps are usually too narrow, so the electronic permittivity and the figures that grow with it may be too large. In our tests r²SCAN's ε∞ was 7% above measurement in GaAs, but 29% in Cu₂O, whose band edge has d states.", "For a field straight across the layers the static permittivity is 21.5. Of the 16.8 that the ions add to the mean permittivity, 6.82 comes from the vibration at 164 cm⁻¹ (kinetic energy 79% S and 21% Sn), 3.18 from that at 186 cm⁻¹ (66% S and 34% Sn) and 2.92 from that at 86 cm⁻¹ (79% Sn and 21% S). The lowest vibration that adds 0.1 or more is at 85 cm⁻¹ (91% Sn), and adds 0.40. The polar vibrations' mean frequency, weighted by what each adds and taken over inverse squares, is 139 cm⁻¹.", "The lowest optical vibration's kinetic energy is 96% Sn, and the highest one's 88% S and 12% Sn.", "The remaining notes are on the crystal's structure and ground state.", "The crystal lies 7 meV per atom above another structure of this formula, a measured one (COD 8104281) in space group Pnma.", "At its size, the gap in r²SCAN+rVV10 is typically 20 to 40% too narrow, by our tests, and can be under half the real one."]}, "run_times": {"this_property": ["r²SCAN+rVV10 finite-difference Γ-point phonons with their ground state (4 atoms, 216 k-points): 17 s on 16 vCPUs (Intel Xeon).", "r²SCAN DFPT permittivity and Born charges with their ground state (4 atoms, 216 k-points, 675-point k-mesh for the density and further k-points of its own for the field's response): 37 s on 4 vCPUs (AMD EPYC).", "Together these used 7.0 vCPU-minutes."]}}